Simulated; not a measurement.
{"formula": "LaAlSi2", "space_group": "Pnma", "property": "plasma frequency and Fermi velocity", "method": {"name": "r²SCAN", "program": "The DFT code and BoltzTraP2 26.3.1", "known_error": "In our tests on 28 metals, its plasma frequencies missed the measured ones by 13% in the median and were mostly too high, most of all in the magnets Fe and FeSn, at 1.7 and 2.6 times the measured."}, "notes": ["BoltzTraP2 interpolated the bands from 2835 irreducible k-points. The sums over the Fermi surface are at 300 K, without spin–orbit coupling. The plasma frequency is Drude's, unscreened. All electrons are taken to have one mean free path λ, which isn't calculated. Correlations that make electrons heavier are left out."], "values": {"plasma_frequency_eV": 3.06, "rms_fermi_velocity_1e5_m_per_s": 4.1, "resistivity_times_mean_free_path_1e-16_ohm_m2": 23.2, "lowest_plasma_frequency_eV": 2.31, "highest_plasma_frequency_eV": 3.94, "resistivity_times_mean_free_path_along_best_axis_1e-16_ohm_m2": 14.3, "resistivity_times_mean_free_path_along_worst_axis_1e-16_ohm_m2": 37.8}, "structure": {"cell": {"a": 13.887, "b": 4.209, "c": 11.16}, "sites": [["La", "4c", 0.0563, 0.25, 0.2433], ["La", "4c", 0.3019, 0.25, 0.4637], ["Al", "4c", 0.0598, 0.25, 0.5551], ["Al", "4c", 0.3117, 0.25, 0.167], ["Si", "4c", 0.0234, 0.25, 0.96], ["Si", "4c", 0.1075, 0.25, 0.7746], ["Si", "4c", 0.2782, 0.25, 0.7455], ["Si", "4c", 0.3745, 0.25, 0.951]], "relaxed_in": "r²SCAN", "starting_structure": "a calculated one from the Alexandria database"}, "ground_state": {"method": "r²SCAN", "program": "dft", "energy_above_hull_meV_per_atom": 80, "magnetic_order": "none"}, "notes_on_the_results": {"notes": ["The plasma frequency is 3.94 eV along b, 2.68 along c and 2.31 along a, with a root mean square of 3.06. On their own k-mesh, these sums have 0.43 states per eV and atom at the Fermi level.", "The resistivity times λ is 14.3 × 10⁻¹⁶ Ω m² along b, 30.2 along c and 37.8 along a, with a harmonic mean of 23.2.", "The remaining notes are on the crystal's structure and ground state.", "The crystal lies 80 meV per atom above another structure of this formula, a measured one (COD 7222181) in space group P-3m1."]}, "run_times": {"this_property": ["r²SCAN single point with band energies, 14 runs (32 atoms, 84 k-points): from 29 s (bands at 36 k-points) to 6.6 min (bands at 945 k-points) on 16 vCPUs (Intel Xeon), summing to 33 min.", "BoltzTraP2, band interpolation and Boltzmann transport, 6 runs (32 atoms, 16 bands): from 3 s (69 irreducible k-points) to 44 s (2,835 irreducible k-points) on 4 vCPUs (Intel Xeon), summing to 69 s.", "Together these used 9.0 vCPU-hours."]}}